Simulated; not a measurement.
{"formula": "AgCu2GeSe4", "space_group": "I-42m", "property": "Bader charges", "method": {"name": "r²SCAN, with Bader's analysis of the density", "program": "our DFT code", "known_error": "In our tests on over 100 crystals, our DFT code's and VASP's mean charges of an element differed by 0.01 e in the median, and by about 0.3 e at most, in perchlorates, where our DFT code's match a calculation with all the electrons."}, "notes": ["A Bader charge is not an oxidation state: in a salt it's usually smaller, and in an alloy it also counts how the atoms share the space.", "Our own script averages the atoms' charges, and gives any maximum of the density on a bond between two like atoms of a non-metal or metalloid to those atoms.", "Electrons between the atoms, as in an electride, count as an atom's unless the density has a maximum there."], "values": {"mean_charges_e": {"Ag": 0.34, "Cu": 0.47, "Ge": 0.96, "Se": -0.56}, "mean_basin_volumes_Å3": {"Ag": 22.3, "Cu": 15.0, "Ge": 16.5, "Se": 27.8}}, "structure": {"cell": {"a": 5.759, "c": 10.844}, "sites": [["Ag", "2a", 0, 0, 0], ["Cu", "4d", 0, 0.5, 0.25], ["Ge", "2b", 0, 0, 0.5], ["Se", "8i", 0.2343, 0.2343, 0.366]], "relaxed_in": "r²SCAN", "starting_structure": "a calculated one from the Alexandria database"}, "ground_state": {"method": "r²SCAN", "program": "our DFT code", "energy_above_hull_meV_per_atom": 9, "magnetic_order": "none"}, "run_times": {"this_property": ["Our DFT code, r²SCAN single point with Bader charges (8 atoms, 600 k-points): 44 s on 4 vCPUs (AMD EPYC)."]}}